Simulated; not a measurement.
{"material": "ZrO2 with Ce on 12.5% of the cation sites, as a (111) film at +2% biaxial strain", "wanted": "its permittivity, stiffness and piezoelectric constants", "series": ["ZrO2 with n Ce on cation sites, in a cell of 32 formula units, as a (111) film at +2% strain: the number n changes", "Fluorite oxides with 4 Ce on cation sites, in a cell of 32 formula units, as a (111) film at +2% strain: the host changes", "ZrO2 with 4 X on cation sites, in a cell of 32 formula units, as a (111) film at +2% strain: the element X changes", "ZrO2 with 4 Ce on cation sites, in a cell of 32 formula units, as a (111) film: the strain changes"], "method": "Plane-wave PAW DFT in our DFT code, at 0 K, in a neutral periodic cell of 32 formula units, Zr28Ce4O64, with a smooth cutoff centred at 570 eV (510 in HSE06). Structures were searched with the learned potential PET-MAD, and relaxed on the forces of r²SCAN+rVV10. The cations are in one fixed quasi-random arrangement. The search for the tetragonal phase leans against forms in which Hf and Zr lose their eighth bond, so such a form can lie lower. The film is a bulk cell with no surfaces, whose plane is held at this strain from the same composition's stress-free polar phase (positive is tensile). It can stretch and shear out of that plane. The other phases are clamped to that plane, each in the lowest of the orientations that fit it best. One that wasn't found may last in an orientation that fits less well. Values in r²SCAN, PBEsol and LDA are each relaxed again in that functional, on its own lattice. Gaps are between the last filled and the first empty level on four k-points that include Γ, after a search for lower electronic states, and HSE06's are on the r²SCAN+rVV10 structures. Optical permittivities and Born charges are by perturbation theory, on k-points that our DFT code refines. The ions' harmonic response, the stiffness and the Berry phases are by finite differences on the k-point (¼, ¼, ¼).", "definitions": "Permittivities are relative and at fixed strain, stiffnesses are at fixed field, and piezoelectric constants are the proper ones. All are those of one domain, with no part from moving walls, hopping defects or a change of phase. Axes 1, 2 and 3 are x, y and z, which lie along or near each cell's a, b and c. In the polar phase a is the long axis, and c points along the polarisation as counted from the fluorite structure. The tetragonal phase has a cell like the fluorite's, and its fourfold axis is that of its largest shift, which is usually a. d33f is along the normal of the film, with the plane across it clamped. A mean is a third of the trace. Stiffnesses are the slopes of the stress in the strained state, and C13 is that of σ3. The effective polar frequency is that at which one vibration with all the Born charges' strength would give the ions' part of the permittivity. The shifts are means along axis 3, for a field or a strain along it, and linearity is tested only there. Coordinations are Hoppe's effective ones.", "known_errors": ["Mean errors of r²SCAN+rVV10 against measurements at room temperature, with marks that were set beforehand: monoclinic and polar fluorites' static permittivity, 17% on 4 values (mark 25%); bulk yttria-stabilised zirconia's static permittivity, 21% on 4 values (mark 20%) and 44% on 1 change with doping, which misses; doped tetragonal and cubic films' static permittivity, 41% on 6 values (mark 25%), which misses; yttria-stabilised zirconia's optical permittivity, 9% on 1 value (mark 10%).", "For HfO2 and its alloys alone, the sizes were off by these amounts: static permittivity −31 to +145% (8 values).", "For ZrO2 and its alloys alone, the sizes were off by these amounts: static permittivity −11 to +27% (6 values); optical permittivity +9% (1 value).", "Laboratories differ by up to about half on these permittivities. Stiffnesses, piezoelectric constants, strained films and uncompensated vacancies weren't checked against measurements.", "Against denser k-meshes, in one or two doped cells, the semilocal permittivities, stiffnesses and e33 moved by 0.2% at most, and the shears' e by under 2%, but the one k-point splits tetragonal HfO2's two equal principal values by up to 6%.", "In 16 polar cells VASP, along our DFT code's patterns of shifts, differed on average by 2.9% in the ions' part of ε33, 3.7% in e33 and 0.6% in C33.", "In 3 doped hafnias, the standard deviation between two or three quasi-random arrangements was 0 to 2% in the monoclinic phase's mean static permittivity, 1 to 5% in the polar one's, 18 to 39% in the tetragonal one's and 7 to 43% in e33.", "In 5 doped zirconias, the standard deviation between two or three quasi-random arrangements was 0 to 1% in the monoclinic phase's mean static permittivity, 1 to 10% in the polar one's, 2 to 7% in the tetragonal one's and 3 to 32% in e33."], "doubts": ["Some of these results are doubtful; see the notes after them."], "phases": {"polar orthorhombic (Pca2₁)": {"mean_static_permittivity": {"r²SCAN+rVV10": 31.0, "r²SCAN": 32.3, "PBEsol": 32.8, "LDA": 30.6}, "static_permittivity_normal_to_the_film": {"r²SCAN+rVV10": 29.6, "r²SCAN": 30.8, "PBEsol": 31.2, "LDA": 29.3}, "static_permittivity_11_22_33": {"r²SCAN+rVV10": [24.4, 32.3, 36.4], "r²SCAN": [24.7, 34.2, 38.2], "PBEsol": [26.0, 34.7, 37.6], "LDA": [24.6, 31.8, 35.3]}, "mean_optical_permittivity": {"r²SCAN+rVV10": 5.29, "r²SCAN": 5.27, "PBEsol": 5.82, "LDA": 5.8}, "e33_C_per_m2": {"r²SCAN+rVV10": -1.65, "r²SCAN": -1.6, "PBEsol": -1.48, "LDA": -1.49}, "e31_C_per_m2": {"r²SCAN+rVV10": -2.4, "r²SCAN": -2.98, "PBEsol": -2.13, "LDA": -1.31}, "e32_C_per_m2": {"r²SCAN+rVV10": -1.99, "r²SCAN": -2.11, "PBEsol": -1.8, "LDA": -1.53}, "e15_C_per_m2": {"r²SCAN+rVV10": -0.32, "r²SCAN": -0.41, "PBEsol": -0.3, "LDA": -0.15}, "e24_C_per_m2": {"r²SCAN+rVV10": 0.74, "r²SCAN": 0.71, "PBEsol": 0.79, "LDA": 0.82}, "d33f_pm_per_V": {"r²SCAN+rVV10": -0.86, "r²SCAN": -1.03, "PBEsol": -0.29, "LDA": 0.42}, "C11_C22_C33_GPa": {"r²SCAN+rVV10": [278, 359, 358], "r²SCAN": [241, 352, 354], "PBEsol": [275, 349, 349], "LDA": [323, 373, 370]}, "C23_C13_C12_GPa": {"r²SCAN+rVV10": [119, 83, 104], "r²SCAN": [115, 67, 87], "PBEsol": [119, 87, 106], "LDA": [131, 110, 130]}, "C44_C55_C66_GPa": {"r²SCAN+rVV10": [74, 58, 90], "r²SCAN": [72, 48, 83], "PBEsol": [69, 54, 85], "LDA": [74, 64, 94]}, "gap_eV": {"r²SCAN+rVV10": 2.23, "r²SCAN": 2.21, "PBEsol": 1.96, "LDA": 2.01, "HSE06": 3.75}, "lattice_constants_A": {"r²SCAN+rVV10": [5.351, 5.156, 5.175], "r²SCAN": [5.369, 5.167, 5.188], "PBEsol": [5.332, 5.145, 5.162], "LDA": [5.282, 5.111, 5.125]}, "what_explains_them_in_r²SCAN+rVV10": {"angles_deg": [91.4, 91.4, 91.3], "volume_per_cation_site_A3": 35.66, "density_g_per_cm3": 6.022, "by_element": {"Ce": {"coordination": 6.7, "bond_A": 2.284, "bader_charge_e": 2.41, "mean_born_charge_e": 5.53, "shift_against_O_pm_per_MV_per_cm": 1.63, "shift_against_O_pm_per_percent_of_strain": -1.67}, "Zr": {"coordination": 6.6, "bond_A": 2.157, "bader_charge_e": 2.69, "mean_born_charge_e": 5.43, "shift_against_O_pm_per_MV_per_cm": 1.32, "shift_against_O_pm_per_percent_of_strain": -1.16}, "O": {"coordination": 3.3, "bond_A": 2.169, "bader_charge_e": -1.33, "mean_born_charge_e": -2.72}}, "mean_stress_in_the_plane_GPa": 6.0, "anions'_mean_polar_shift_A": 0.239, "effective_polar_frequency_per_cm": 266, "ions'_part_of_the_permittivity_33": {"linear": 31.1, "between fields of ±1 MV/cm": 31.3}, "with_the_ions_clamped": {"e33_C_per_m2": 0.62, "C33_GPa": 397}, "ions'_part_of_e33_C_per_m2": {"linear": -2.27, "between strains of ±0.5%": -2.27}}}, "tetragonal (P4₂/nmc)": {"orientation": "It has its fourfold axis at about 55° to the film's normal.", "mean_static_permittivity": {"r²SCAN+rVV10": 65.3, "r²SCAN": 55.6, "PBEsol": 69.3, "LDA": 56.2}, "static_permittivity_normal_to_the_film": {"r²SCAN+rVV10": 32.2, "r²SCAN": 32.9, "PBEsol": 31.6, "LDA": 30.5}, "static_permittivity's_principal_values": {"r²SCAN+rVV10": [20.6, 40.3, 135.0], "r²SCAN": [20.5, 38.5, 107.9], "PBEsol": [22.1, 37.0, 148.9], "LDA": [21.9, 39.9, 106.7]}, "mean_optical_permittivity": {"r²SCAN+rVV10": 5.29, "r²SCAN": 5.24, "PBEsol": 5.79, "LDA": 5.86}, "gap_eV": {"r²SCAN+rVV10": 2.39, "r²SCAN": 2.35, "PBEsol": 2.11, "LDA": 2.3, "HSE06": 3.88}, "lattice_constants_A": {"r²SCAN+rVV10": [5.296, 5.168, 5.154], "r²SCAN": [5.325, 5.176, 5.169], "PBEsol": [5.276, 5.153, 5.146], "LDA": [5.205, 5.111, 5.117]}, "share_of_Hf_and_Zr_with_eight_bonds_of_those_that_vacancies_allow": {"r²SCAN+rVV10": 0.61, "r²SCAN": 0.36, "PBEsol": 0.39, "LDA": 1.0}, "what_explains_them_in_r²SCAN+rVV10": {"angles_deg": [91.5, 92.3, 91.8], "volume_per_cation_site_A3": 35.21, "density_g_per_cm3": 6.1, "by_element": {"Ce": {"coordination": 7.3, "bond_A": 2.303, "bader_charge_e": 2.42, "mean_born_charge_e": 5.46, "shift_against_O_pm_per_MV_per_cm": 2.99}, "Zr": {"coordination": 6.3, "bond_A": 2.147, "bader_charge_e": 2.69, "mean_born_charge_e": 5.45, "shift_against_O_pm_per_MV_per_cm": 3.59}, "O": {"coordination": 3.2, "bond_A": 2.163, "bader_charge_e": -1.33, "mean_born_charge_e": -2.72}}, "mean_stress_in_the_plane_GPa": 3.1, "anions'_mean_tetragonal_shift_along_a_b_c_A": [0.29, 0.01, 0.03], "effective_polar_frequency_per_cm": 174, "ions'_part_of_the_permittivity_33": {"linear": 82.5, "between fields of ±1 MV/cm": 79.3}}}, "monoclinic (P2₁/c)": {"orientation": "It has its long axis (when stress-free) at about 55° to the film's normal, its twofold axis at about 55° to the film's normal and the normal within its obtuse angle.", "mean_static_permittivity": {"r²SCAN+rVV10": 23.6, "r²SCAN": 24.0, "PBEsol": 24.4, "LDA": 23.0}, "static_permittivity_normal_to_the_film": {"r²SCAN+rVV10": 24.4, "r²SCAN": 24.8, "PBEsol": 25.1, "LDA": 23.6}, "static_permittivity's_principal_values": {"r²SCAN+rVV10": [21.0, 24.2, 25.5], "r²SCAN": [21.0, 25.0, 26.1], "PBEsol": [21.3, 25.3, 26.7], "LDA": [20.5, 23.4, 25.0]}, "mean_optical_permittivity": {"r²SCAN+rVV10": 5.29, "r²SCAN": 5.25, "PBEsol": 5.79, "LDA": 5.78}, "gap_eV": {"r²SCAN+rVV10": 2.51, "r²SCAN": 2.48, "PBEsol": 2.23, "LDA": 2.26, "HSE06": 4.1}, "lattice_constants_A": {"r²SCAN+rVV10": [5.173, 5.382, 5.038], "r²SCAN": [5.195, 5.392, 5.05], "PBEsol": [5.158, 5.374, 5.022], "LDA": [5.108, 5.338, 4.988]}, "what_explains_them_in_r²SCAN+rVV10": {"angles_deg": [90.4, 95.1, 90.8], "volume_per_cation_site_A3": 34.92, "density_g_per_cm3": 6.15, "by_element": {"Ce": {"coordination": 6.6, "bond_A": 2.258, "bader_charge_e": 2.4, "mean_born_charge_e": 5.65, "shift_against_O_pm_per_MV_per_cm": 0.69}, "Zr": {"coordination": 6.7, "bond_A": 2.147, "bader_charge_e": 2.68, "mean_born_charge_e": 5.37, "shift_against_O_pm_per_MV_per_cm": 0.68}, "O": {"coordination": 3.3, "bond_A": 2.154, "bader_charge_e": -1.32, "mean_born_charge_e": -2.7}}, "mean_stress_in_the_plane_GPa": -1.0, "effective_polar_frequency_per_cm": 319, "ions'_part_of_the_permittivity_33": {"linear": 19.3, "between fields of ±1 MV/cm": 19.3}}}}, "changes": {"from": "ZrO2 with Ce on 12.5% of the cation sites, as a (111) film at 0% biaxial strain", "the polar phase's static permittivity normal to the film": {"r²SCAN+rVV10": 1.7, "r²SCAN": 2.0, "PBEsol": 1.8, "LDA": 1.7, "methods_agree_on_the_sign": "yes"}, "the polar phase's e33, in C/m²": {"r²SCAN+rVV10": 0.1, "r²SCAN": -0.09, "PBEsol": 0.1, "LDA": 0.3, "methods_agree_on_the_sign": "no"}, "the polar phase's d33 with its plane clamped, in pm/V": {"r²SCAN+rVV10": 1.77, "r²SCAN": 1.89, "PBEsol": 1.99, "LDA": 2.17, "methods_agree_on_the_sign": "yes"}, "the tetragonal phase's static permittivity normal to the film, with its fourfold axis at about 55° to the film's normal": {"r²SCAN+rVV10": -14.8, "r²SCAN": -21.9, "PBEsol": -16.8, "LDA": -7.6, "methods_agree_on_the_sign": "yes"}}, "r²SCAN+rVV10_structure_of_the_polar_phase": {"cell_A": [[10.7, -0.118, -0.139], [-0.126, 10.311, -0.139], [-0.126, -0.118, 10.349]], "fractional_positions": {"Ce": "0.9904 0.9979 0.9954; 0.7599 0.5013 0.7464; 0.4898 0.4958 0.4953; 0.5064 0.2465 0.2393", "Zr": "0.9863 0.9900 0.5025; 0.0170 0.7538 0.7446; 0.0147 0.7546 0.2480; 0.9846 0.4902 0.0036; 0.9862 0.4892 0.4970; 0.0151 0.2621 0.7479; 0.0126 0.2580 0.2526; 0.7635 0.9954 0.7487; 0.7703 0.9921 0.2526; 0.7367 0.7599 0.0084; 0.7370 0.7613 0.5003; 0.7654 0.4915 0.2518; 0.7368 0.2597 0.9972; 0.7374 0.2503 0.4983; 0.4833 0.9888 0.0003; 0.4840 0.9851 0.5056; 0.5146 0.7612 0.7561; 0.5137 0.7606 0.2473; 0.4853 0.4948 0.9978; 0.5118 0.2519 0.7467; 0.2648 0.9940 0.7518; 0.2638 0.9916 0.2566; 0.2360 0.7549 0.0000; 0.2339 0.7576 0.5023; 0.2661 0.4931 0.7516; 0.2615 0.4977 0.2484; 0.2365 0.2636 0.0026; 0.2350 0.2552 0.5038", "O": "0.8558 0.8616 0.8737; 0.8886 0.8584 0.6256; 0.8614 0.8593 0.3767; 0.8846 0.8559 0.1306; 0.9353 0.6008 0.8327; 0.8276 0.5974 0.5641; 0.9323 0.5926 0.3228; 0.8192 0.5949 0.0764; 0.8679 0.3558 0.8776; 0.8908 0.3566 0.6202; 0.8624 0.3567 0.3736; 0.8878 0.3623 0.1275; 0.9273 0.0993 0.8138; 0.8191 0.0887 0.5704; 0.9349 0.0944 0.3297; 0.8214 0.1033 0.0847; 0.6099 0.8975 0.8784; 0.6362 0.8905 0.6272; 0.6105 0.8856 0.3803; 0.6374 0.8941 0.1291; 0.6744 0.6650 0.8404; 0.5875 0.6539 0.5983; 0.6758 0.6502 0.3332; 0.5704 0.6588 0.0798; 0.6045 0.3854 0.8755; 0.6371 0.3752 0.6225; 0.6231 0.3864 0.3706; 0.6389 0.3946 0.1182; 0.6827 0.1577 0.8208; 0.5701 0.1489 0.5768; 0.6819 0.1453 0.3293; 0.5785 0.1521 0.0618; 0.3611 0.8605 0.8772; 0.3874 0.8584 0.6291; 0.3581 0.8548 0.3775; 0.3885 0.8631 0.1271; 0.4327 0.5958 0.8280; 0.3195 0.6005 0.5817; 0.4258 0.6000 0.3162; 0.3188 0.5984 0.0729; 0.3584 0.3611 0.8739; 0.3823 0.3530 0.6276; 0.3518 0.3628 0.3726; 0.3816 0.3711 0.1188; 0.4284 0.0950 0.8311; 0.3191 0.0935 0.5828; 0.4274 0.0839 0.3392; 0.3296 0.1073 0.0917; 0.1172 0.8834 0.8683; 0.1375 0.8918 0.6227; 0.1099 0.8899 0.3753; 0.1441 0.8868 0.1273; 0.1821 0.6530 0.8246; 0.0719 0.6546 0.5757; 0.1779 0.6546 0.3284; 0.0706 0.6570 0.0766; 0.1133 0.3919 0.8761; 0.1371 0.3921 0.6249; 0.1100 0.3896 0.3754; 0.1349 0.3981 0.1239; 0.1758 0.1491 0.8370; 0.0722 0.1554 0.5794; 0.1810 0.1534 0.3311; 0.0789 0.1663 0.0857"}}, "notes_on_the_results": {"doubts": ["In r²SCAN+rVV10, r²SCAN and PBEsol the tetragonal cell has distorted with the cell's own period, and only 36 to 61% of the Hf and Zr that could have eight bonds keep them. That can halve its permittivity. The other methods are in a less distorted form."]}, "run_times": ["one phase's search with PET-MAD, and its r²SCAN+rVV10 relaxations in our DFT code, 3 runs (96 atoms): 232 to 311 s each on 4 vCPUs (AMD EPYC).", "one phase's search with PET-MAD, and its r²SCAN+rVV10 relaxations in our DFT code, 3 runs (96 atoms): 150 to 179 s each on 8 vCPUs (AMD EPYC).", "one phase's r²SCAN+rVV10 relaxations in our DFT code as a clamped film, with starts and steps from PET-MAD, 3 runs (96 atoms): 105 to 894 s each on 8 vCPUs (AMD EPYC, Intel Xeon).", "r²SCAN+rVV10 relaxations and responses to fields and strains, for 3 phases, in our DFT code (96 atoms): 5,138 s on 16 vCPUs (Intel Xeon).", "the phases relaxed again in r²SCAN, in our DFT code, with steps from PET-MAD (96 atoms): 244 s on 8 vCPUs (AMD EPYC).", "r²SCAN relaxations and responses to fields and strains, for 3 phases, in our DFT code (96 atoms): 1,649 s on 16 vCPUs (AMD EPYC).", "the phases relaxed again in PBEsol, in our DFT code, with steps from PET-MAD (96 atoms): 143 s on 8 vCPUs (AMD EPYC).", "PBEsol relaxations and responses to fields and strains, for 3 phases, in our DFT code (96 atoms): 2,041 s on 16 vCPUs (AMD EPYC).", "the phases relaxed again in LDA, in our DFT code, with steps from PET-MAD (96 atoms): 182 s on 8 vCPUs (AMD EPYC).", "LDA relaxations and responses to fields and strains, for 3 phases, in our DFT code (96 atoms): 2,791 s on 16 vCPUs (Intel Xeon).", "HSE06 single points in our DFT code, with a search for lower electronic states (96 atoms): 35 s on one H100."]}